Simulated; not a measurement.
{"formula": "YMgSc4Se8", "space_group": "R3m", "property": "relaxed structure and formation energy", "method": {"name": "r²SCAN+rVV10", "program": "dft"}, "notes": ["A learned potential took the relaxation's first steps, and DFT finished it. No distortion of lower symmetry was looked for, except any that an order of spins or orbitals brings, so the crystal may be unstable against one.", "The hull is built from a list of measured and predicted phases of these elements, in the same method. Most of those were relaxed by a learned potential and then loosely by DFT, which in a few left the potential's cell as it was.", "In our tests the cohesive energies of 22 transition metals missed by 0.4 eV per atom on average, and a compound carries its elements' errors in proportion.", "The states at the Fermi level are averaged over about 0.1 eV.", "A label such as Sc1 counts that element's sites, in the structure's order.", "Our list of phases has no other structure of this formula, so none was compared."], "values": {"formation_energy_eV_per_atom": -1.859, "energy_above_hull_meV_per_atom": 85, "cohesive_energy_eV_per_atom": 5.05, "band_gap_eV": 0.0, "states_at_fermi_level_per_eV_per_atom": 0.43, "unenhanced_sommerfeld_coefficient_mJ_per_K2_per_mol_of_atoms": 1.0, "density_g_per_cm3": 4.29, "volume_Å3_per_atom": 25.55, "magnetic_order": "none", "dimensions_of_bonding": 3, "is_polar": true, "nearest_neighbours_Å": {"Mg–Se": 2.55, "Sc–Se": 2.56, "Y–Se": 2.81}, "neighbours": {"Y": "6 Se (3 at 2.81 and 3 at 2.85 Å) [YSe₆ octahedron, angles 84 to 95°]", "Mg": "4 Se (3 at 2.55 and 1 at 2.57 Å) [MgSe₄ tetrahedron]", "Sc1": "4 Se (3 at 2.56 and 1 at 2.59 Å) [ScSe₄ tetrahedron, angles 106 to 113°]", "Sc2": "6 Se (2 at 2.69, 1 at 2.71 and 3 at 2.75 Å) [ScSe₆ octahedron, angles 85 to 93°]", "Se1": "1 Mg at 2.57 Å and 3 Sc at 2.71 Å", "Se2": "4 Sc (1 at 2.59 and 3 at 2.75 Å)", "Se3": "1 Mg at 2.55 Å, 2 Sc at 2.69 Å and 1 Y at 2.81 Å", "Se4": "3 Sc (1 at 2.56 and 2 at 2.75 Å) and 1 Y at 2.85 Å"}, "shortest_distances_of_other_pairs_Å": {"Sc–Sc": 3.88, "Y–Sc": 3.94}, "lowest_mixture_of_other_formulas": [{"formula": "Sc3Se4", "space_group": "C2/m", "share_of_atoms": 0.5, "formation_energy_eV_per_atom": -1.98, "structure_is_by_analogy": true}, {"formula": "Sc2Se3", "space_group": "Fddd", "share_of_atoms": 0.179, "formation_energy_eV_per_atom": -1.976, "structure_is_from": "the Materials Project"}, {"formula": "Y2Se3", "space_group": "Fddd", "share_of_atoms": 0.179, "formation_energy_eV_per_atom": -2.192, "structure_is_from": "the Materials Project"}, {"formula": "MgSe", "space_group": "Fm-3m", "share_of_atoms": 0.143, "formation_energy_eV_per_atom": -1.473, "structure_is_from": "the Materials Project"}], "energy_above_that_mixture_meV_per_atom": 85}, "structure": {"cell": {"a": 7.923, "c": 19.74}, "sites": [["Y", "3a", 0, 0, 0], ["Mg", "3a", 0, 0, 0.3722], ["Sc", "3a", 0, 0, 0.6261], ["Sc", "9b", 0.1701, 0.8299, 0.8311], ["Se", "3a", 0, 0, 0.2418], ["Se", "3a", 0, 0, 0.7573], ["Se", "9b", 0.1613, 0.8387, 0.0877], ["Se", "9b", 0.1722, 0.8278, 0.5756]], "relaxed_in": "r²SCAN+rVV10", "before_relaxation": {"source": "a calculated one from the Alexandria database", "space_group": "R3m", "cell": {"a": 7.994, "c": 19.894}, "sites": [["Y", "3a", 0, 0, 0], ["Mg", "3a", 0, 0, 0.3723], ["Sc", "3a", 0, 0, 0.6261], ["Sc", "9b", 0.1704, 0.8296, 0.831], ["Se", "3a", 0, 0, 0.2416], ["Se", "3a", 0, 0, 0.7574], ["Se", "9b", 0.1608, 0.8392, 0.0878], ["Se", "9b", 0.1721, 0.8279, 0.5755]]}}, "notes_on_the_results": {"notes": ["Through its 6 Se, Y shares edges with 6 Sc, and corners with 3 Mg and 3 Sc. Through its 4 Se, Mg shares corners with 3 Y and 9 Sc. Through its 4 Se, Sc1 shares corners with 3 Y and 9 Sc (Sc–Se–Sc 122 to 125°). Through its 6 Se, Sc2 shares edges with 2 Y and 4 Sc, and corners with 3 Mg and 3 Sc (Sc–Se–Sc 122 to 125°).", "The formation energy is relative to hcp Y (ferromagnetic in r²SCAN+rVV10, unlike the real metal; the moments lower that metal by about 40 meV per Y atom), hcp Mg, hcp Sc (ferromagnetic in r²SCAN+rVV10, unlike the real metal; the moments lower that metal by about 40 meV per Sc atom) and trigonal Se.", "No lower state came from starting with parallel spins.", "Its Fermi level lies about 0.4 eV above a gap of about 1.9 eV, with 1 electron between them for every 14 atoms."], "on_the_method": {"known_error": "On compounds with a large volume per atom in our tests, it missed measured formation enthalpies by 0.06 eV per atom and volumes by 1.7% on average. Its competing phases and elements may have used any of our builds. Put on one zero, their energies agreed within 0.13 meV per atom in nine of ten, but about one magnetic run in fifty ended in another state."}}, "run_times": {"relaxation_and_ground_state": ["The learned potential PET-MAD, first guess at the structure, which DFT may not use (14 atoms): 10 s on 4 vCPUs (AMD EPYC).", "r²SCAN+rVV10 single point, 2 runs (14 atoms): 31 s (98 k-points, light settings) and 57 s (3×3×3 k-mesh, spin-polarised) on 4 vCPUs (Intel Xeon).", "r²SCAN+rVV10 single point, 3 runs (14 atoms): from 9 s (98 k-points, spin-polarised, light settings) to 12 s (320 k-points) on 16 vCPUs (AMD EPYC), summing to 31 s.", "r²SCAN+rVV10 relaxation (14 atoms, 5×5×5 k-mesh, 6 steps): 33 s on 16 vCPUs (Intel Xeon).", "r²SCAN+rVV10 single point with band energies (14 atoms, 5×5×5 k-mesh, bands at 90 k-points): 34 s on 16 vCPUs (Intel Xeon).", "Together these used 33 vCPU-minutes."]}}